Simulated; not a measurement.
{"formula": "RbLaCuO3", "space_group": "C2/m", "property": "refractive index and optical absorption", "method": {"name": "r²SCAN by independent particles, moved to HSE06's gap, without excitons, local fields, phonons or spin–orbit coupling", "program": "dft", "known_error": "We have no test on magnets, and in our tests on 54 other crystals with direct gaps over 1.2 eV, it missed the refractive index measured below the gap by 3% on average."}, "notes": ["The onsets share the error of HSE06's gap. In our tests on nine magnetic oxides of copper, HSE06's gap was always wider than the measured one, by 1.4 eV on average.", "The remaining notes are on the crystal's structure and ground state.", "r²SCAN can choose the wrong magnetic order, or give one to a crystal that really has none."], "caution": "Some of these results are doubtful; see the notes after them.", "values": {"refractive_index_at_long_wavelengths": 2.09, "electronic_permittivity": 4.44, "refractive_index_at_589_nm": 2.22, "refractive_index_at_589_nm_by_polarisation": {"at 4° from c": 1.86, "nearly perpendicular to the bc plane": 2.03, "along b": 2.76}, "birefringence_at_long_wavelengths": 0.619, "birefringence_at_589_nm": 0.898, "abbe_number": 9.1, "onset_of_direct_absorption_at_1_per_μm_eV": 3.39, "onset_above_band_gap_eV": 0.1, "onset_of_direct_absorption_at_10_per_μm_eV": 3.39, "direct_absorption_at_589_nm_per_μm": 0, "efficiency_of_an_ideal_solar_cell_0.5_μm_thick_by_direct_absorption_percent": 1.7}, "structure": {"cell": {"a": 13.297, "b": 3.963, "c": 7.709, "beta": 105.34}, "sites": [["Rb", "4i", 0.14, 0, 0.0623], ["La", "4i", 0.15, 0, 0.5805], ["Cu", "4i", 0.4912, 0, 0.7051], ["O", "4i", 0.0084, 0, 0.305], ["O", "4i", 0.3392, 0, 0.6287], ["O", "4i", 0.3591, 0, 0.2327]], "relaxed_in": "r²SCAN", "starting_structure": "a calculated one from the Alexandria database"}, "ground_state": {"method": "r²SCAN", "program": "dft", "energy_above_hull_meV_per_atom": 0, "magnetic_order": "antiferromagnetic"}, "notes_on_the_results": {"notes": ["Every transition is moved up by 2.19 eV, which makes the least direct gap 3.39 eV, as in HSE06. The band gap in HSE06 is 3.29 eV, and without phonons nothing is absorbed between the two.", "The transition across r²SCAN's least direct gap is allowed: its Kane energy 2|p|²/m is 1.11 eV, as a mean over polarisations. Several states lie at each end, and the Kane energy is summed over those at one end.", "Some polarisation reaches 1 per μm at 3.39 eV, and at 4.58 eV all of them do, a spread of 1.19 eV. The first polarisation lies along b and the last at 5° from c, 89° apart.", "Up to 10 eV, the mean ε₂, smoothed by 0.1 eV, has peaks of 13 at 3.5 eV, 1.4 at 4.9 eV, 1.1 at 5.6 eV and 4.2 at 6.4 eV.", "The mean indices, the absorption, its onsets and the efficiency are from n and k averaged over the three principal polarisations, whose permittivities are the eigenvalues of the complex tensor. The electronic permittivity is the mean of those eigenvalues in the static limit, and so needn't be the mean index squared.", "The shift exceeds the gap that it corrects, so the strength of the absorption near the edge is uncertain. Where that absorption is strong, the index is uncertain too, even at long wavelengths. In a magnet one shift for all transitions is crude, and those within an ion's own shell, which colour many such crystals, are missing. r²SCAN misplaces the f levels of La, so the transitions from or to them are unreliable.", "The remaining notes are on the crystal's structure and ground state.", "Without a U, the gap in r²SCAN of a compound with moments on an open d shell can be several times too narrow."]}, "run_times": {"this_property": ["HSE06 single point with band energies (24 atoms, 18 k-points, bands at 7 k-points, spin-polarised): 2.4 min on 16 vCPUs (Intel Xeon).", "r²SCAN single point with independent-particle optics (24 atoms, 120 k-points, 60-point k-mesh for the optics, 242 bands, k·p interpolation between the k-points, spin-polarised): 2.0 min on 16 vCPUs (Intel Xeon).", "r²SCAN single point with independent-particle optics (24 atoms, 120 k-points, 1 k-point for the optics, 80 empty bands, spin-polarised): 68 s on 16 vCPUs (Intel Xeon).", "Together these used 89 vCPU-minutes."]}}